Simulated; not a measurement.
{"formula": "Sr2MgSb2", "space_group": "Cmc2_1", "property": "point defect", "of": {"defect": "Ni on Mg's site"}, "method": {"name": "r²SCAN+rVV10 supercell at one k-point, searched from several starting structures in PBEsol, corrected for its size, and set against HSE06's band edges", "program": "VASP 6.6.1, with our DFT code for the band edges and the permittivity, and pydefect 0.10.1 for the correction", "known_error": "Twenty-nine levels of Ti to Cu, nearly all in tetrahedral semiconductors, were 0.2 eV from measured ones on average, but both in gaps of over 3.5 eV were 0.8 too high; formation energies were 0.5 eV off for Schottky and Frenkel pairs, nearly all in halides, and a like calculation of neutral oxygen vacancies was 0.8 eV off."}, "notes": ["Charges from +4 to −2 were calculated, in a supercell of 50 atoms whose images lie 12.2 Å apart. There, at one mean-value k-point, away from Γ, VASP relaxed 34 defect structures with PBEsol, and then, with r²SCAN+rVV10, the best at each charge that the defect held. A relaxation stops, often at its first step in the second functional, once it is predicted to gain under 4 meV more in the first or 8 meV in the second, and that gain is counted. One that runs out of steps may have up to 50 meV left. The size correction (after Kumagai and Oba) uses a static permittivity of 13.9 to 14.4 by axis.", "Where Ni has a partly filled d or f shell, its levels are less sure, since r²SCAN misplaces such a shell.", "The remaining notes are on the crystal's structure and ground state.", "Without spin–orbit coupling, a narrow gap in r²SCAN+rVV10 of a compound of Sb, Te, Hg or Tl can be too wide as well as too narrow.", "With spin–orbit coupling a gap in r²SCAN+rVV10 is usually too narrow, so it needn't be nearer the real one than the gap without."], "caution": "Some of these results are doubtful; see the notes after them.", "structure": {"cell": {"a": 4.766, "b": 17.834, "c": 7.938}, "sites": [["Sr", "4a", 0, 0.0293, 0], ["Sr", "4a", 0, 0.2027, 0.3264], ["Mg", "4a", 0, 0.4051, 0.1545], ["Sb", "4a", 0, 0.1713, 0.7423], ["Sb", "4a", 0, 0.4364, 0.7891]], "relaxed_in": "r²SCAN+rVV10", "starting_structure": "a calculated one, made by putting other elements into a structure from the Materials Project or the Crystallography Open Database and relaxing it with the learned potential PET-OMat"}, "values": {"host_band_gap_eV": 1.36, "stable_charges": [0, -1], "transition_levels": [{"charges": "0/-1", "above_valence_band_eV": 0.73, "below_conduction_band_eV": 0.63}], "formation_energy_with_fermi_level_at_valence_band_top_eV": {"+3": 1.71, "+2": 1.4, "+1": 1.14, "0": 1.13, "-1": 1.86, "-2": 3.36}, "formation_energy_with_fermi_level_in_mid_gap_eV": 1.13, "growth_for_these_energies": {"favours_the_defect": "most", "chemical_potentials_from_elements_at_0_K_eV": {"Ni": 0.0, "Mg": -0.88}, "in_equilibrium_with": ["elemental Ni", "solid NiSb from the Materials Project", "solid Sr₅Sb₄ (structure by analogy)"]}, "unpaired_electrons": {"0": 2, "-1": 1}, "capture_of_a_carrier": {"charge_before": -1, "captures": "hole", "zero_phonon_line_eV": 0.74, "relaxation_energy_eV": 0.15, "mean_phonon_energy_meV": null, "huang_rhys_factor": null, "classical_barrier_to_nonradiative_capture_eV": null, "emission_peak_if_radiative_eV": 0.59, "emission_width_at_300_K_eV": 0.21}}, "ground_state": {"method": "r²SCAN+rVV10", "program": "our DFT code", "energy_above_hull_meV_per_atom": 0, "magnetic_order": "none"}, "notes_on_the_results": {"notes": ["Aligned by the mean electrostatic potential, HSE06's valence-band top lies 0.17 eV below r²SCAN+rVV10's, and its conduction-band bottom 0.05 eV above r²SCAN+rVV10's, whose gap is 1.15 eV with the supercell's settings. These values leave out spin–orbit coupling, which narrows the ground state's gap by 0.16 eV. Unless it is said below, a deep level stays put while those edges move, so its depth changes by that edge's shift.", "No positive state was found to be stable in the gap (though the crossing (+1/0) lies only 0.01 eV inside the valence band).", "At a charge of 0, with two unpaired electrons and 79% of the atoms' spin on one Ni, it has 4 Sb at 2.68 to 2.82 Å, where Mg had 4 Sb at 2.83 to 3.02 Å. At a charge of −1, with one unpaired electron and 93% of the atoms' spin on one Ni, it has 4 Sb at 2.72 to 2.84 Å and 2 Sr at 3.22 Å, where Mg had 4 Sb at 2.83 to 3.02 Å.", "At a charge of −2 it or the atoms near it can rearrange, but the best such structure that was found misses being stable by 0.14 eV where it comes nearest: it has 3 Sb at 2.60 to 2.64 Å, where Mg had 4 Sb at 2.83 to 3.02 Å (of which 1 Sb is now 3.83 Å away), and lies 0.7 Å off the site.", "At a charge of −1 the defect can capture a hole from the valence-band top, which frees 0.74 eV. The atoms then move, by 2.2 amu^½ Å in mass-weighted distance, and give 0.15 eV to phonons, so the emission peaks at 0.59 eV. Of that relaxation, 0.08 eV is the correction for the cell's size, mostly for the ions' polarisation beyond it. The motion and its forces are only those within the cell. They relax too little within the cell for the phonons' energy to be told from noise, but by a classical estimate the band is 0.21 eV wide at half its height at 300 K. As it came, that energy is 18 meV, for a Huang–Rhys factor of 8.0, which is only for information. The two states' parabolas cross 0.59 eV up, which is the classical barrier to capture without light. Any error in HSE06's gap passes into these energies. This isn't the light of a transition within Ni's own d or f shells, which wasn't calculated. With so little relaxation the barrier can't be told from noise either. In our tests in GaN, this method's emission peaks were 0.15 to 0.9 eV too low.", "With the Fermi level at the valence-band top, the formation energy is 2.34 eV at a charge of +4. By these runs that charge is never stable, and in a larger cell the defect may not keep it.", "At a charge of +2, where it isn't stable, the last carriers may be the band's own, which only so small a cell holds near the defect. An electron that might trap itself beside it wasn't sought. Only the nearest neighbours are listed, so longer bonds may be left out."]}, "run_times": {"this_property": ["Our DFT code, r²SCAN single point, 2 runs (10 atoms): 13 s (36 k-points) and 25 s (144 k-points) on 4 vCPUs (AMD EPYC).", "Our DFT code, r²SCAN single point with band energies, 3 runs (10 atoms, 36 k-points): from 17 s (bands at 11 k-points) to 43 s (bands at 62 k-points) on 4 vCPUs (AMD EPYC), summing to 80 s.", "Our DFT code, HSE06 single point with band energies (10 atoms, 48 k-points, bands at 2 k-points): 97 s on 16 vCPUs (Intel Xeon).", "Our DFT code, r²SCAN single point with band energies (10 atoms, 72 k-points, bands at 4 k-points): 14 s on 4 vCPUs (Intel Xeon).", "Our DFT code, r²SCAN DFPT Γ-point phonons, permittivity and Born charges with their ground state (10 atoms, 80 k-points, 270-point k-mesh for the density and further k-points of its own for the field's response): 3.3 min on 16 vCPUs (Intel Xeon).", "pydefect, finite-size charge corrections, 43 runs: 2 to 4 s each on 4 vCPUs, summing to 2.0 min.", "Its runs, timed or not, include those on the perfect crystal, and any on an element, but not those behind its hull of competing phases."]}}